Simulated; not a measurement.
{"formula": "Cu5Au6As", "space_group": "Immm", "property": "optical response and colour of a metal", "method": {"name": "r²SCAN", "program": "dft", "known_error": "In our tests on 21 metals, its reflectance near 633 nm missed the measured one by 4 percentage points in the median, but by 19 to 28 in copper, TiN and AuAl₂, and in an earlier test by 38 in VN."}, "notes": ["The spectrum is that of independent particles, without local fields or spin–orbit coupling. The free electrons' damping isn't calculated, but taken as 0.1 eV. The transitions between bands are smeared by 0.1 eV, and their lifetimes, which would smooth peaks and dips, are left out.", "A reflectance is a flat surface's at normal incidence, and the colour is that of its mirror reflection in daylight. They and ε are means over polarisations. The film is free-standing and has that mean ε, and the sunlight is AM1.5G. The sphere is far smaller than the wavelength, and a value for a range is a mean over photon energy.", "r²SCAN puts the filled d bands of Cu and Au too high, so any transitions from them begin too low, in a true metal by some tenths of an eV.", "The lowest plasmon is taken as the first energy at which ε₁ rises through zero with an ε₂ under 2, or under 5 if that zero is sharp."], "structure": {"cell": {"a": 4.119, "b": 7.221, "c": 12.25}, "sites": [["Cu", "2a", 0, 0, 0], ["Cu", "4i", 0, 0, 0.3394], ["Cu", "4j", 0.5, 0, 0.1748], ["Au", "4h", 0, 0.2748, 0.5], ["Au", "8l", 0, 0.2361, 0.1704], ["As", "2d", 0.5, 0, 0.5]], "relaxed_in": "r²SCAN", "starting_structure": "a calculated one from the Alexandria database"}, "values": {"unscreened_plasma_energy_of_free_electrons_eV": 5.01, "least_unscreened_plasma_energy_over_polarisations_eV": 4.48, "polarisation_of_plasmon_and_onset": "along a", "lowest_plasmon_eV": null, "interband_onset_eV": null, "reflectance_percent": {"450 nm": 56, "550 nm": 64, "633 nm": 68, "650 nm": 69}, "permittivity_at_633_nm": {"ε1": -12, "ε2": 16}, "interband_ε2": {"0.5 eV": 107, "0.75 eV": 89, "1 eV": 58, "1.25 eV": 35, "1.5 eV": 25, "2 eV": 16, "3 eV": 9.5, "5 eV": 5.6}, "plasmonic_quality_−ε1/ε2_at_633_nm": 0.76, "colour_CIELAB": {"L*": 84, "a*": 0, "b*": 7, "C*": 7}, "sunlight_absorbed_by_an_opaque_piece_percent": 29, "daylight_through_a_10_nm_film_percent": 28, "width_of_hyperbolic_range_eV": 0.0, "absorption_of_a_small_sphere_in_water_um2_per_um3": {"400 to 700 nm": 20, "700 to 1350 nm": 3.2}, "mean_interband_ε2_from_800_to_2500_nm": 60}, "ground_state": {"method": "r²SCAN", "program": "dft", "energy_above_hull_meV_per_atom": 79, "magnetic_order": "none"}, "notes_on_the_results": {"notes": ["The free electrons' plasma energy is 5.01 eV (5.5 along a, 5.0 along b and 4.5 along c). The plasmon is given for light polarised along a, where the crystal conducts best. That polarisation's ε₁ first rises through zero at 9.16 eV, but with an ε₂ of 2.8 that is too damped to count as a plasmon. With such a loss a zero counts only if its width is under a fifth of its energy, and this one's width is more than that energy. That polarisation has no plasmon up to 23 eV.", "For light polarised along a, the ε₂ of the transitions between bands is already over 1 at 0.3 eV, the lowest energy that is looked at, so no onset is given.", "At 633 nm, depending on the polarisation, it reflects 66% along a, 69% along b and 70% along c, a contrast of 4 points.", "The absorption of a small sphere of it in water has no strong, clear peak between 0.5 and 5 eV, but rises to 84 μm² per μm³ by 5 eV. The sphere's plasmon needs ε₁ near −3.5 and a small ε₂."]}, "run_times": {"this_property": ["r²SCAN single point with independent-particle optics (12 atoms, 324 k-points, 162-point k-mesh for the optics, 171 bands, k·p interpolation between the k-points): 2.9 min on 4 vCPUs (Intel Xeon)."]}}